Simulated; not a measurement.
{"formula": "C14H13BrClN3O3", "space_group": "P-1", "property": "Bader charges", "method": {"name": "r²SCAN+rVV10, with Bader's analysis of the density", "program": "our DFT code", "known_error": "In our tests on over 100 crystals, our DFT code's and VASP's mean charges of an element differed by 0.01 e in the median, and by about 0.3 e at most, in perchlorates, where our DFT code's match a calculation with all the electrons."}, "notes": ["Sites are numbered by element in the order of the structure's list, and are given only where an element's atoms differ by 0.05 e or more.", "A Bader charge is not an oxidation state: in a salt it's usually smaller, and in an alloy it also counts how the atoms share the space.", "Our own script averages the atoms' charges, and gives any maximum of the density on a bond between two like atoms of a non-metal or metalloid to those atoms.", "The remaining notes are on the crystal's structure and ground state.", "In a crystal of molecules, the gap in r²SCAN+rVV10 was typically 35 to 45% narrower than by G₀W₀ in our tests."], "structure": {"cell": {"a": 7.223, "b": 8.513, "c": 12.092, "alpha": 81.13, "beta": 76.9, "gamma": 84.14}, "sites": [["C", "2i", 0.0137, 0.3656, 0.3184], ["C", "2i", 0.0293, 0.1905, 0.1742], ["C", "2i", 0.0673, 0.3368, 0.2041], ["C", "2i", 0.0594, 0.9222, 0.7386], ["C", "2i", 0.0715, 0.7506, 0.5985], ["C", "2i", 0.1087, 0.8954, 0.6252], ["C", "2i", 0.1597, 0.4586, 0.1188], ["C", "2i", 0.3514, 0.5137, 0.8229], ["C", "2i", 0.3833, 0.8697, 0.1081], ["C", "2i", 0.3853, 0.2905, 0.4587], ["C", "2i", 0.4201, 0.1088, 0.3337], ["C", "2i", 0.4544, 0.637, 0.7361], ["C", "2i", 0.4796, 0.4019, 0.3745], ["C", "2i", 0.4864, 0.7872, 0.7571], ["H", "2i", 0.0396, 0.4787, 0.3407], ["H", "2i", 0.1383, 0.2531, 0.0171], ["H", "2i", 0.18, 0.5714, 0.1456], ["H", "2i", 0.1814, 0.9843, 0.5595], ["H", "2i", 0.1744, 0.9026, 0.0252], ["H", "2i", 0.3075, 0.8195, 0.1933], ["H", "2i", 0.3159, 0.6535, 0.9588], ["H", "2i", 0.3296, 0.3174, 0.5456], ["H", "2i", 0.3896, 0.9977, 0.1059], ["H", "2i", 0.3956, -0.0104, 0.3209], ["H", "2i", 0.4372, 0.8268, 0.8405], ["H", "2i", 0.5275, 0.8139, 0.092], ["H", "2i", 0.4981, 0.4819, 0.6073], ["O", "2i", 0.073, 0.1592, 0.0653], ["O", "2i", 0.2937, 0.8381, 0.0209], ["O", "2i", 0.314, 0.3896, 0.7962], ["N", "2i", 0.2148, 0.4318, 0.0138], ["N", "2i", 0.3035, 0.5451, 0.9342], ["N", "2i", 0.3564, 0.1457, 0.4394], ["Br", "2i", 0.1291, 0.1125, 0.7763], ["Cl", "2i", 0.136, 0.7164, 0.4563]], "relaxed_in": "r²SCAN+rVV10", "starting_structure": "a measured one from the Crystallography Open Database"}, "values": {"mean_charges_e": {"C": 0.31, "H": 0.2, "O": -1.2, "N": -0.99, "Br": -0.03, "Cl": -0.26}, "charges_of_unlike_sites_e": {"C1": 0.03, "C2": 0.61, "C3": 0.01, "C4": -0.09, "C5": 0.06, "C6": 0.04, "C7": 0.65, "C8": 1.49, "C9": 0.47, "C10": 0.57, "C11": 0.58, "C12": -0.04, "C13": -0.03, "C14": -0.05, "H1": 0.09, "H2": 0.64, "H3": 0.09, "H4": 0.19, "H5": 0.61, "H6": 0.01, "H7": 0.52, "H8": 0.07, "H9": 0.03, "H10": 0.07, "H11": 0.1, "H12": 0.06, "H13": 0.09, "N1": -0.83, "N2": -0.87, "N3": -1.28}, "mean_basin_volumes_Å3": {"C": 9.3, "H": 5.4, "O": 16.1, "N": 13.8, "Br": 33.4, "Cl": 31.0}}, "ground_state": {"method": "r²SCAN+rVV10", "program": "our DFT code", "energy_above_hull_meV_per_atom": 330, "magnetic_order": "none"}, "notes_on_the_results": {"notes": ["The remaining notes are on the crystal's structure and ground state.", "Its volume ends 7% smaller than in the measured structure from which it began. The calculation leaves out thermal and zero-point expansion."]}, "run_times": {"this_property": ["Our DFT code, r²SCAN+rVV10 single point with Bader charges (70 atoms, 60 k-points): 51 s on 16 vCPUs (Intel Xeon)."]}}